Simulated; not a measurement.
{"formula": "Ni2NbGa", "space_group": "P6_3/mmc", "property": "relaxed structure and formation energy", "method": {"name": "r²SCAN", "program": "dft", "known_error": "On alloys and other crystals with few anions or none in our tests, it missed measured formation enthalpies by 0.05 eV per atom and volumes by 1.5% on average. Its competing phases and elements may have used any of our builds. Put on one zero, their energies agreed within 0.13 meV per atom in nine of ten, but about one magnetic run in fifty ended in another state."}, "notes": ["A learned potential took the relaxation's first steps, and DFT finished it. No distortion of lower symmetry was looked for, except any that an order of spins or orbitals brings, so the crystal may be unstable against one.", "The hull is built from a list of measured and predicted phases of these elements, in the same method. Most of those were relaxed by a learned potential and then loosely by DFT, which in a few left the potential's cell as it was.", "In our tests the cohesive energies of 22 transition metals missed by 0.4 eV per atom on average, and a compound carries its elements' errors in proportion.", "The states at the Fermi level are averaged over about 0.1 eV."], "caution": "Some of these results are doubtful; see the notes after them.", "structure": {"cell": {"a": 4.011, "c": 7.677}, "sites": [["Ni", "4f", "1/3", "2/3", 0.587], ["Nb", "2c", "1/3", "2/3", 0.25], ["Ga", "2a", 0, 0, 0]], "relaxed_in": "r²SCAN", "before_relaxation": {"source": "a calculated one from the Alexandria database", "space_group": "P6_3/mmc", "cell": {"a": 4.057, "c": 7.74}, "sites": [["Ni", "4f", "1/3", "2/3", 0.5874], ["Nb", "2c", "1/3", "2/3", 0.25], ["Ga", "2a", 0, 0, 0]]}}, "values": {"formation_energy_eV_per_atom": -0.4, "energy_above_hull_meV_per_atom": 0, "cohesive_energy_eV_per_atom": 5.04, "band_gap_eV": 0.0, "states_at_fermi_level_per_eV_per_atom": 0.59, "unenhanced_sommerfeld_coefficient_mJ_per_K2_per_mol_of_atoms": 1.39, "density_g_per_cm3": 8.7, "volume_Å3_per_atom": 13.37, "magnetic_order": "ferromagnetic", "kind_of_order_is_decided_in_this_method": false, "net_moment_μB_per_formula_unit": 0.2, "dimensions_of_bonding": 3, "is_polar": false, "nearest_neighbours_Å": {"Ni–Ga": 2.41, "Ni–Nb": 2.59}, "neighbours": {"Ni": "3 Ga at 2.41 Å, 4 Ni (1 at 2.50 and 3 at 2.67 Å) and 4 Nb (1 at 2.59 and 3 at 2.63 Å)", "Nb": "8 Ni (2 at 2.59 and 6 at 2.63 Å) and 6 Ga at 3.01 Å", "Ga": "6 Ni at 2.41 Å and 6 Nb at 3.01 Å"}, "shortest_distances_of_other_pairs_Å": {"Ga–Ga": 3.84}, "lowest_mixture_of_other_formulas": [{"formula": "NbNiGa", "space_group": "F-43m", "share_of_atoms": 0.6, "formation_energy_eV_per_atom": -0.438, "structure_is_from": "Alexandria"}, {"formula": "NbNi6Ga", "space_group": "P4/mmm", "share_of_atoms": 0.4, "formation_energy_eV_per_atom": -0.303, "structure_is_by_analogy": true}], "energy_above_that_mixture_meV_per_atom": -17}, "measured": ["Measured on NbNi2Ga (Heusler, Fm-3m): Sommerfeld coefficient 1.62 mJ/(K²·mol of atoms).", "Measured on NbGaNi2 (Fm-3m): Sommerfeld coefficient 1.62 mJ/(K² mol of atoms).", "Measured on NbGaNi2 (Fm-3m): band gap 0 eV (a metal, no gap).", "Measured on NbNi2Ga (Heusler, Fm-3m): band gap 0 eV (a metal, no gap)."], "notes_on_the_results": {"notes": ["The formation energy is relative to ferromagnetic fcc Ni, bcc Nb and α-Ga.", "Another structure of this formula, one from the Materials Project in space group Fm-3m, lies 40 meV per atom above the crystal.", "The relaxed crystal is itself among the listed phases, one from Alexandria.", "The magnetic order is undecided, since the lowest states are too close to rank with confidence. DFT often gives a metal weak moments that the real one lacks, so this one's may not be real."]}, "run_times": {"relaxation_and_ground_state": ["The learned potential PET-OMat, first guess at the structure, which DFT may not use (8 atoms): 8 s on 4 vCPUs (Intel Xeon).", "r²SCAN single point, 10 runs (8 atoms): from 7 s (108 k-points, spin-polarised) to 20 s (405 k-points, spin-polarised, light settings) on 4 vCPUs, summing to 2.1 min.", "r²SCAN single point, 2 runs (16 atoms, 250 k-points, spin-polarised, light settings): 29 to 33 s each on 16 vCPUs (AMD EPYC).", "r²SCAN relaxation (8 atoms, 405 k-points, spin-polarised, 6 steps): 8 s on 16 vCPUs (AMD EPYC).", "r²SCAN single point with band energies (8 atoms, 1,008 k-points, bands at 168 k-points, spin-polarised): 11 s on 16 vCPUs (AMD EPYC).", "Together these used 31 vCPU-minutes."]}}